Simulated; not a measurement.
{"formula": "SrPtSi", "space_group": "P2_13", "property": "surface energy and work function", "of": {"face": "(1 1 0)", "termination": "Sr, with SrPtSi at 1.09 Å beneath it as cut"}, "method": {"name": "r²SCAN on a slab", "program": "dft", "known_error": "In our r²SCAN tests, work functions were 0.2 eV too low on average and up to 0.7 (37 faces of 16 crystals), and five elements' mean surface energies within 21% of measurement; compounds' are untested."}, "notes": ["The surface stress is rough: in our test on one face of a metal, it went from 0.8 to 1.9 N/m with the mesh and the thickness.", "The cut parts a slightly buckled plane of atoms, and a face that ends in the whole plane can have very different values.", "The cut breaks 13.3 Sr–Si (3.28 to 3.37 Å), 13.3 Sr–Sr (3.99 Å), 6.7 Sr–Pt (3.31 Å) and 3.3 Pt–Si (2.35 Å) bonds per nm², for the two new faces together.", "The slab is bare and stoichiometric. A learned potential (PET-OMat) chose its cut and starting positions, from which r²SCAN relaxed it. A reconstruction may have been missed, and no other thickness was tried.", "The values leave out spin–orbit coupling."], "values": {"surface_energy_J_per_m2": 1.1, "work_function_eV": 2.44, "tensile_surface_stress_averaged_over_directions_N_per_m": 0.2, "outer_atoms_move_out_from_slab_middle_A": {"Sr": -0.24}}, "structure": {"cell": {"a": 6.51}, "sites": [["Sr", "4a", 0.1184, 0.1184, 0.1184], ["Pt", "4a", 0.8385, 0.8385, 0.8385], ["Si", "4a", 0.409, 0.409, 0.409]], "relaxed_in": "r²SCAN", "starting_structure": "a calculated one from the Materials Project", "slab": {"atoms": 36, "thickness_A": 13.8, "surface_cell": {"a": 6.51, "b": 9.21, "gamma": 90.0}}}, "ground_state": {"method": "r²SCAN", "program": "dft", "energy_above_hull_meV_per_atom": 0, "magnetic_order": "none"}, "notes_on_the_results": {"notes": ["Another cut of this face gives 1.18 J/m²."]}, "run_times": {"this_property": ["The learned potential PET-OMat, first guess at the structure, which DFT may not use (12 atoms): 15 s on 4 vCPUs (AMD EPYC).", "The learned potential PET-OMat, screening and relaxations of candidate slabs, 3 runs (at most 112 atoms): from 66 s (1 face) to 5.2 min (9 faces) on 16 vCPUs (AMD EPYC), summing to 7.6 min.", "r²SCAN relaxation in a fixed cell, 6 runs (cell with vacuum): from 33 s (36 atoms, 16 k-points, 4 steps) to 3.5 min (36 atoms, 24 k-points, 5 steps) on 16 vCPUs, summing to 8.6 min.", "r²SCAN single point, 8 runs: from 36 s (12 atoms, 810 k-points) to 2.1 min (36 atoms, 54 k-points, cell with vacuum) on 16 vCPUs (AMD EPYC), summing to 8.7 min.", "r²SCAN single point (12 atoms, 648 k-points): 72 s on 4 vCPUs (AMD EPYC).", "Together these used 6.7 vCPU-hours.", "These runs were for 6 cuts of its faces together."]}}